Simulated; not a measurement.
{"formula": "Li2(SH)(SeH)", "space_group": "Pm", "property": "effective masses", "method": {"name": "r²SCAN without spin–orbit coupling or phonons, as the bare bands' conductivity masses, averaged over each edge's carriers at 300 K", "program": "The DFT code and BoltzTraP2 26.3.1", "known_error": "In our tests against HSE06 with spin–orbit coupling, r²SCAN's mean masses were 8% off for the electrons of 12 semiconductors and 13% off for the holes of nine, which were mostly too light."}, "notes": ["A carrier's mass is the harmonic mean over directions.", "The distance to the next band is the least at one k-point, among the states within 0.1 eV of the edge.", "The remaining notes are on the crystal's structure and ground state.", "The gap in r²SCAN is typically 20 to 30% too narrow, by our tests."], "structure": {"cell": {"a": 3.978, "b": 6.238, "c": 4.124, "beta": 91.53}, "sites": [["Li", "2c", 0, 0.2576, 0], ["H", "1a", 0.3918, 0, 0.5275], ["H", "1b", 0.5144, 0.5, 0.3539], ["Se", "1a", 0.0237, 0, 0.5021], ["S", "1b", 0.5021, 0.5, 0.0278]], "relaxed_in": "r²SCAN", "starting_structure": "a calculated one from the Open Quantum Materials Database"}, "values": {"electron_mass_mₑ": 0.47, "electron_masses_by_direction_mₑ": {"along a": 0.22, "normal to the ab plane": 1.1, "along b": 1.2}, "electron_density_of_states_mass_mₑ": 0.61, "effective_density_of_conduction_states_at_300_K_per_cm3": 1.2e+19, "conduction_bottom_at": "Γ", "distance_to_the_next_conduction_band_eV": 0.35, "hole_mass_mₑ": 1.0, "hole_masses_by_direction_mₑ": {"along b": 0.52, "at 10° from the normal to the ab plane": 1.7, "at 10° from a": 2.3}, "hole_density_of_states_mass_mₑ": 1.2, "effective_density_of_valence_states_at_300_K_per_cm3": 3.3e+19, "valence_top_at": "Γ", "distance_to_the_next_valence_band_eV": 0.35}, "ground_state": {"method": "r²SCAN", "program": "dft", "energy_above_hull_meV_per_atom": 2, "magnetic_order": "none"}, "run_times": {"this_property": ["r²SCAN single point with band energies, 5 runs (6 atoms, 90 k-points): from 12 s (bands at 161 k-points) to 18 s (bands at 320 k-points) on 4 vCPUs (Intel Xeon), summing to 74 s.", "BoltzTraP2, band interpolation and Boltzmann transport (6 atoms, 4 bands, 675 irreducible k-points): 11 s on 4 vCPUs (AMD EPYC).", "Together these used 5.7 vCPU-minutes."]}}